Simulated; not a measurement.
{"formula": "Li2SnGeSe4", "space_group": "Cm", "property": "Mössbauer parameters", "of": {"nucleus": "119Sn"}, "method": {"name": "r²SCAN+rVV10", "program": "dft", "known_error": "In our tests its isomer shifts missed 27 measured ones by 0.12 mm/s on average, and its splittings were typically a quarter off, and too large for tin(II)."}, "notes": ["The parameters are for atoms at rest. Velocities are for the γ ray of 23.87 keV. The splitting has the sign of eQVzz, for the excited level's tabulated quadrupole moment Q of −132 mb (Stone, IAEA, INDC(NDS)-0833, 2021).", "The isomer shift is against CaSnO₃ or SnO₂, from the density at the nucleus by a straight line that is fitted to the measured shifts of 27 sites. How well it ranks similar crystals hasn't been tested.", "Spin–orbit coupling is left out, which can move the gradients at and beside Sn. In our tests it moved some heavy elements' by next to nothing, and Bi's in Bi₂Se₃ by over half.", "The remaining notes are on the crystal's structure and ground state.", "The gap in r²SCAN+rVV10 is typically 20 to 30% too narrow, by our tests."], "values": {"sites": {"Sn": {"isomer_shift_mm_per_s": 3.63, "quadrupole_splitting_mm_per_s": 0.79, "Vzz_1e21_V_per_m2": -9.27, "asymmetry": 0.36, "Vzz_axis": "at 60° to its shortest bond (to Se)"}}}, "structure": {"cell": {"a": 8.382, "b": 9.648, "c": 6.224, "beta": 129.66}, "sites": [["Li", "4b", 0, 0.2472, 0], ["Sn", "2a", 0.0498, 0, 0.5441], ["Ge", "2a", 0.4848, 0, 0.4731], ["Se", "2a", 0.1339, 0, 0.0564], ["Se", "2a", 0.4811, 0, 0.8512], ["Se", "4b", 0.154, 0.2975, 0.5051]], "relaxed_in": "r²SCAN+rVV10", "starting_structure": "a calculated one from the Open Quantum Materials Database"}, "ground_state": {"method": "r²SCAN+rVV10", "program": "dft", "energy_above_hull_meV_per_atom": 14, "magnetic_order": "none"}, "notes_on_the_results": {"notes": ["By Löwdin's projections, Sn's valence shell holds 1.87 s and 1.70 p electrons, of which the p orbital along the axis of Vzz holds 0.63 electrons, and the two across it 0.54 each on average. These counts move charge from anions to cations, so they compare only between sites with like neighbours, and to about 0.03 electron. In our tests an imbalance of under 0.2 electron followed the gradient poorly. In a few test crystals an s electron was worth about +3.6 mm/s of shift, and a p electron −0.4."]}, "run_times": {"this_property": ["r²SCAN+rVV10 single point with electric field gradients (8 atoms, 192 k-points): 55 s on 4 vCPUs (Intel Xeon).", "r²SCAN+rVV10 single point (8 atoms, 192 k-points): 72 s on 4 vCPUs (Intel Xeon).", "Together these used 8.5 vCPU-minutes."]}}